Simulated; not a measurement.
{"subject": "A step of wet etching: the Ge–O bond of GeF₃–OSiH₃, attacked in water by H₃PO₄, with 3 further water molecules", "context": "The cluster is a free molecule that stands for one site of SiGe's oxide, with no lattice to hold it. The etchant is met in hot phosphoric acid. Clusters and etchants are crossed systematically, so this needn't be a workable etch, and one step's rate isn't a film's etch rate.", "cluster_smiles": "[F][Ge:1]([F])([F])[O:2][SiH3]", "etchant_smiles": "[OH:3]P(O)(O)=O", "numbered_atoms": "1 is the centre, 2 leaves it, and 3 or an atom like it attacks. Protons on N, O, S and halogens are free to move, so the names are of the starting forms.", "total_charge": 0, "method": {"search": "A learned potential (OrbMol-v2), with a correction for the solvent that we fitted to DFT, searched at random for the complexes, intermediates and saddles, with protons passing directly or by way of the other molecules. It kept only paths on which the named etchant breaks the named bond, though a water may bind the centre too, and which leave the cluster's other bonds whole. So an attack by another of the molecules, on another bond or on a capping group may be faster. Most of that search ran on a quicker network that we taught to copy the potential, which then refined the lowest. All structures are closed shells, so no path by way of radicals, or of the solid's own electrons and holes, was searched.", "structures_and_vibrations": "B3LYP-D4 in PySCF, in a C-PCM continuum of water with SMD's radii (but at least 2 Å for metals), then converged the lowest candidates, followed each saddle downhill to both its ends by relaxations in short steps, and gave the vibrations, by differences of its forces. Its basis is def2-SVP on H to F, and def2-TZVP on heavier atoms without the main groups' f functions, with diffuse functions on N, chalcogens and halogens. Every structure, vibration and energy here is from DFT or beyond. ", "energies": "Final energies are single points by PySCF, in the def2-TZVPD basis with density fitting, in SMD's continuum of water at 25 °C, with SMD18's radii for Br and I and at least 2 Å for each metal. Elements past Kr have def2's scalar-relativistic core potentials, and there is no other relativity, no spin–orbit coupling and no counterpoise correction. The second continuum is C-PCM, with 1.2 times the van der Waals radii (1.32 Å for H, and at least 2.4 Å for metals) and no surface tensions. The values in a vacuum are on the same structures. There most ions with two or more negative charges don't bind their last electrons, which only the basis holds in. CCSD(T) is a composite estimate of its basis limit in a vacuum, with ωB97M-V's solvation energy added: Hartree–Fock in quadruple zeta, MP2's correlation extrapolated from triple and quadruple zeta (both by PySCF), and Psi4's DLPNO-CCSD(T) less its local MP2 in triple zeta, with its normal cut-offs, but for a tight one on pairs and looser ones on triples. The bases are jun-cc-pV(n+d)Z for H, B to F and Al to Cl, cc-pwCVnZ for the d block, and aug-cc-pwCVnZ less its highest diffuse shell for the heavier p block, with core potentials from Cu on. The d block's outer cores and the heavier p block's d shells are correlated, and other cores are frozen. On 14 small reactions of ours, the local approximation was 0.014 eV (0.6% of their mean size) from canonical CCSD(T) on average, and at most 0.04 eV (3%), and bound every complex a little too weakly.", "charges_and_bond_orders": "Charges, Wiberg's bond orders (both in intrinsic atomic orbitals) and frontier levels are ωB97M-V's in SMD. Atoms are numbered by their lines in that point's own structure, and angles are in degrees.", "free_energies": "A free energy adds to each method's energy the zero-point and thermal terms of a rigid rotor and harmonic oscillator, with Grimme's free-rotor entropy for soft modes, at 1 mol/L. Each state is the lowest arrangement that was found for it, with no symmetry number or entropy of conformers, so values are for one bond. Changes of conformer and of hydrogen bonds, the moves of protons away from an intermediate's centre or within the reactants' and products' complexes, and a metal's uptake of water are all taken to be fast.", "barriers_and_rates": "The barrier is the largest rise in free energy along the path, from the separate reactants, their complex, or any intermediate that is reached before that rise's top. B3LYP-D4, with estimated thermal terms, judges which minima off the path are so reached. But where such a minimum seemed deep enough to raise the barrier, and its way in lay within about 30 kJ/mol of that top, ωB97M-V at 25 °C settles it for all methods. Every method's barrier is along the path that is lowest by ωB97M-V, which needn't be its own lowest. Rates are Eyring's, with no tunnelling or recrossing. The continuum is that of pure water at 25 °C at every temperature, which is a rough stand-in for a hot or concentrated bath, and its own entropy is counted in the energy. Bringing molecules together costs a gas's entropy here, so a barrier from the separate reactants probably grows too fast with temperature, by roughly 15 kJ/mol in 100 K, and these rates give no reliable activation energy."}, "known_errors": "These calculations missed their check against measurements, in every method. On 31 measured rates of molecules in water, ωB97M-V's barriers are 13 kJ/mol (17%) off on average, which is over a hundredfold in rate. It orders 49 of 53 clearly different pairs of molecules' rates rightly, but its differences are about as far off as the measured ones are large. Against 19 etch rates of Si, Ge and their compounds, each taken as one site's barrier, it's 27 kJ/mol (30%) off, and orders only 16 of 21 clear pairs rightly, so it doesn't predict selectivities. Its 22 activation energies are 30 kJ/mol (51%) too low on average. No molecule tested an oxidation, fluoride's attack on Si, or any bond of Si or Ge but Si–O, and nothing tested HfO₂, ZrO₂, a low-k film or any III–V compound but AlN. In our own tests, three new searches in place of the one, with an earlier and less thorough way of following them up, moved 102 barriers by 4 kJ/mol (6%) on average, 13 of them by over 10, and by at most 26. Converging and vibrating the structures again in a triple-zeta basis on every atom moved 21 smaller cases' barriers by 1.2 kJ/mol (1.4%) on average, and by at most 4. The forces leave out the grid's response. Adding it, on a finer grid, moved 34 structures' free energies by 0.3 kJ/mol on average (0.4% of a typical barrier), and by at most 3.", "separate_reactants": {"about": "The zero of every level is the cluster alone at 1 mol/L, and the etchant together with its waters at 1 mol/L, each in the continuum.", "cluster": {"centre": "Ge2", "centre's_charge": 2.02, "centre's_neighbours": [{"atoms": "Ge2–O5", "group": "O(Si), which leaves", "length_ang": 1.712, "bond_order": 0.84, "charge": -0.96, "hydrogen_bonds_accepted": 0}, {"atoms": "Ge2–F1", "group": "F", "length_ang": 1.731, "bond_order": 0.68, "charge": -0.54, "hydrogen_bonds_accepted": 0, "angle_from_the_leaving_atom": 114}, {"atoms": "Ge2–F3", "group": "F", "length_ang": 1.728, "bond_order": 0.68, "charge": -0.54, "hydrogen_bonds_accepted": 0, "angle_from_the_leaving_atom": 111}, {"atoms": "Ge2–F4", "group": "F", "length_ang": 1.729, "bond_order": 0.68, "charge": -0.54, "hydrogen_bonds_accepted": 0, "angle_from_the_leaving_atom": 112}], "highest_filled_eV": -11.605, "lowest_empty_eV": 0.129, "imaginary_modes_counted_as_real_per_cm": ["8i"]}, "etchant_with_its_waters": {"molecules": "H₃PO₄ + 3 H₂O", "highest_filled_eV": -11.023, "imaginary_modes_counted_as_real_per_cm": ["14i"]}}, "mechanism": "associative: the centre takes a new group, and the bond breaks afterwards", "lowest_path_found": [{"point": "held point 1", "what": "No lower saddle was found for this part, in which Ge2–O10 forms and H18 moves from O10 to O14. In its place this is the structure relaxed with Ge2–O10 held apart, from which DFT falls to the bonded side when it's let go.", "force_left_on_that_bond_eV_per_ang": 0.09, "free_energy_at_25_C_kJ_per_mol": {"ωB97M-V": 33.0, "PBE0-D3(BJ)": 32.2, "r²SCAN-D4": 29.9, "LC-ωPBE-D3(BJ)": 35.6, "ωB97M-V in C-PCM": 40.5}, "energy_without_thermal_terms_by_ωB97M-V_kJ_per_mol": -32.1, "centre": "Ge2", "centre's_charge": 2.0, "centre's_neighbours": [{"atoms": "Ge2–O5", "group": "O(Si), which leaves", "length_ang": 1.707, "bond_order": 0.86, "charge": -0.95, "hydrogen_bonds_accepted": 0}, {"atoms": "Ge2–F1", "group": "F", "length_ang": 1.727, "bond_order": 0.68, "charge": -0.53, "hydrogen_bonds_accepted": 0, "angle_from_the_leaving_atom": 115}, {"atoms": "Ge2–F3", "group": "F", "length_ang": 1.728, "bond_order": 0.69, "charge": -0.54, "hydrogen_bonds_accepted": 0, "angle_from_the_leaving_atom": 111}, {"atoms": "Ge2–F4", "group": "F", "length_ang": 1.737, "bond_order": 0.66, "charge": -0.53, "hydrogen_bonds_accepted": 1, "angle_from_the_leaving_atom": 112}, {"atoms": "Ge2–O10", "group": "OH(P)", "length_ang": 3.457, "bond_order": 0, "charge": -0.88, "hydrogen_bonds_accepted": 0, "angle_from_the_leaving_atom": 66}]}, {"point": "intermediate 1", "what": "an adduct", "molecules": "GeSiH₅PO₅F₃⁻ + H₃O⁺ + 2 H₂O", "free_energy_at_25_C_kJ_per_mol": {"ωB97M-V": -26.8, "PBE0-D3(BJ)": -25.7, "r²SCAN-D4": -36.7, "LC-ωPBE-D3(BJ)": -25.0, "ωB97M-V in C-PCM": -20.3}, "energy_without_thermal_terms_by_ωB97M-V_kJ_per_mol": -104.5, "centre": "Ge2", "centre's_charge": 1.88, "centre's_neighbours": [{"atoms": "Ge2–O5", "group": "O(Si), which leaves", "length_ang": 1.762, "bond_order": 0.75, "charge": -0.97, "hydrogen_bonds_accepted": 0}, {"atoms": "Ge2–F1", "group": "F", "length_ang": 1.842, "bond_order": 0.5, "charge": -0.6, "hydrogen_bonds_accepted": 1, "angle_from_the_leaving_atom": 93}, {"atoms": "Ge2–F3", "group": "F", "length_ang": 1.761, "bond_order": 0.63, "charge": -0.57, "hydrogen_bonds_accepted": 0, "angle_from_the_leaving_atom": 121}, {"atoms": "Ge2–F4", "group": "F", "length_ang": 1.841, "bond_order": 0.49, "charge": -0.58, "hydrogen_bonds_accepted": 1, "angle_from_the_leaving_atom": 91}, {"atoms": "Ge2–O10", "group": "O(P)", "length_ang": 1.814, "bond_order": 0.63, "charge": -0.94, "hydrogen_bonds_accepted": 0, "angle_from_the_leaving_atom": 121}]}, {"point": "saddle 1", "what": "Between the two ends of its descents, Ge2–O12 forms.", "unstable_mode_per_cm": "59i", "that_mode_mostly_changes": ["Ge2–O12"], "free_energy_at_25_C_kJ_per_mol": {"ωB97M-V": -15.7, "PBE0-D3(BJ)": -13.4, "r²SCAN-D4": -26.2, "LC-ωPBE-D3(BJ)": -13.3, "ωB97M-V in C-PCM": -18.2}, "energy_without_thermal_terms_by_ωB97M-V_kJ_per_mol": -85.1, "centre": "Ge2", "centre's_charge": 1.87, "centre's_neighbours": [{"atoms": "Ge2–O5", "group": "O(Si), which leaves", "length_ang": 1.796, "bond_order": 0.69, "charge": -0.96, "hydrogen_bonds_accepted": 1}, {"atoms": "Ge2–F1", "group": "F", "length_ang": 1.777, "bond_order": 0.58, "charge": -0.56, "hydrogen_bonds_accepted": 1, "angle_from_the_leaving_atom": 111}, {"atoms": "Ge2–F3", "group": "F", "length_ang": 1.813, "bond_order": 0.55, "charge": -0.6, "hydrogen_bonds_accepted": 0, "angle_from_the_leaving_atom": 90}, {"atoms": "Ge2–F4", "group": "F", "length_ang": 1.772, "bond_order": 0.61, "charge": -0.57, "hydrogen_bonds_accepted": 0, "angle_from_the_leaving_atom": 141}, {"atoms": "Ge2–O11", "group": "O(P)", "length_ang": 1.874, "bond_order": 0.55, "charge": -0.95, "hydrogen_bonds_accepted": 0, "angle_from_the_leaving_atom": 91}, {"atoms": "Ge2–O12", "group": "OH₂", "length_ang": 3.057, "bond_order": 0.04, "charge": -0.72, "hydrogen_bonds_accepted": 1, "angle_from_the_leaving_atom": 72}]}, {"point": "intermediate 2", "what": "an adduct", "molecules": "GeSiH₈PO₆F₃ + 2 H₂O", "free_energy_at_25_C_kJ_per_mol": {"ωB97M-V": -52.1, "PBE0-D3(BJ)": -44.6, "r²SCAN-D4": -62.4, "LC-ωPBE-D3(BJ)": -47.1, "ωB97M-V in C-PCM": -56.9}, "energy_without_thermal_terms_by_ωB97M-V_kJ_per_mol": -129.9, "centre": "Ge2", "centre's_charge": 1.82, "centre's_neighbours": [{"atoms": "Ge2–O5", "group": "O(Si), which leaves", "length_ang": 1.85, "bond_order": 0.58, "charge": -0.96, "hydrogen_bonds_accepted": 1}, {"atoms": "Ge2–F1", "group": "F", "length_ang": 1.81, "bond_order": 0.54, "charge": -0.6, "hydrogen_bonds_accepted": 0, "angle_from_the_leaving_atom": 91}, {"atoms": "Ge2–F3", "group": "F", "length_ang": 1.823, "bond_order": 0.52, "charge": -0.59, "hydrogen_bonds_accepted": 1, "angle_from_the_leaving_atom": 94}, {"atoms": "Ge2–F4", "group": "F", "length_ang": 1.803, "bond_order": 0.55, "charge": -0.61, "hydrogen_bonds_accepted": 0, "angle_from_the_leaving_atom": 174}, {"atoms": "Ge2–O11", "group": "O(P)", "length_ang": 1.912, "bond_order": 0.48, "charge": -0.95, "hydrogen_bonds_accepted": 0, "angle_from_the_leaving_atom": 91}, {"atoms": "Ge2–O13", "group": "OH₂", "length_ang": 2.017, "bond_order": 0.39, "charge": -0.67, "hydrogen_bonds_accepted": 0, "angle_from_the_leaving_atom": 88}]}, {"point": "saddle 2", "what": "Between the two ends of its descents, H20 moves from O10 to O5.", "unstable_mode_per_cm": "608i", "that_mode_mostly_changes": ["O10–H20", "O5–H20"], "free_energy_at_25_C_kJ_per_mol": {"ωB97M-V": -43.9, "PBE0-D3(BJ)": -39.9, "r²SCAN-D4": -59.3, "LC-ωPBE-D3(BJ)": -42.9, "ωB97M-V in C-PCM": -42.2}, "energy_without_thermal_terms_by_ωB97M-V_kJ_per_mol": -111.4, "note": "By ωB97M-V, with the thermal terms, it lies under a neighbouring minimum, and so is no barrier from that side.", "centre": "Ge2", "centre's_charge": 1.83, "centre's_neighbours": [{"atoms": "Ge2–O5", "group": "OH(Si), which leaves", "length_ang": 1.918, "bond_order": 0.48, "charge": -0.88, "hydrogen_bonds_accepted": 0}, {"atoms": "Ge2–F1", "group": "F", "length_ang": 1.808, "bond_order": 0.54, "charge": -0.6, "hydrogen_bonds_accepted": 0, "angle_from_the_leaving_atom": 88}, {"atoms": "Ge2–F3", "group": "F", "length_ang": 1.819, "bond_order": 0.52, "charge": -0.58, "hydrogen_bonds_accepted": 1, "angle_from_the_leaving_atom": 91}, {"atoms": "Ge2–F4", "group": "F", "length_ang": 1.793, "bond_order": 0.56, "charge": -0.61, "hydrogen_bonds_accepted": 0, "angle_from_the_leaving_atom": 177}, {"atoms": "Ge2–O11", "group": "O(P)", "length_ang": 1.89, "bond_order": 0.52, "charge": -0.95, "hydrogen_bonds_accepted": 0, "angle_from_the_leaving_atom": 90}, {"atoms": "Ge2–O13", "group": "OH₂", "length_ang": 1.978, "bond_order": 0.43, "charge": -0.68, "hydrogen_bonds_accepted": 0, "angle_from_the_leaving_atom": 89}], "other_changing_bonds": [{"atoms": "O5–H20", "length_ang": 1.182, "bond_order": 0.43}, {"atoms": "O10–H20", "length_ang": 1.23, "bond_order": 0.39}], "other_imaginary_modes_counted_as_real_per_cm": ["60i"]}, {"point": "intermediate 3", "what": "an adduct", "molecules": "GeSiH₈PO₆F₃ + 2 H₂O", "free_energy_at_25_C_kJ_per_mol": {"ωB97M-V": -43.7, "PBE0-D3(BJ)": -38.0, "r²SCAN-D4": -55.1, "LC-ωPBE-D3(BJ)": -40.7, "ωB97M-V in C-PCM": -46.6}, "energy_without_thermal_terms_by_ωB97M-V_kJ_per_mol": -119.1, "centre": "Ge2", "centre's_charge": 1.84, "centre's_neighbours": [{"atoms": "Ge2–O5", "group": "OH(Si), which leaves", "length_ang": 1.953, "bond_order": 0.44, "charge": -0.84, "hydrogen_bonds_accepted": 0}, {"atoms": "Ge2–F1", "group": "F", "length_ang": 1.803, "bond_order": 0.54, "charge": -0.6, "hydrogen_bonds_accepted": 0, "angle_from_the_leaving_atom": 86}, {"atoms": "Ge2–F3", "group": "F", "length_ang": 1.816, "bond_order": 0.53, "charge": -0.58, "hydrogen_bonds_accepted": 1, "angle_from_the_leaving_atom": 90}, {"atoms": "Ge2–F4", "group": "F", "length_ang": 1.79, "bond_order": 0.57, "charge": -0.6, "hydrogen_bonds_accepted": 0, "angle_from_the_leaving_atom": 177}, {"atoms": "Ge2–O11", "group": "O(P)", "length_ang": 1.86, "bond_order": 0.56, "charge": -0.95, "hydrogen_bonds_accepted": 0, "angle_from_the_leaving_atom": 91}, {"atoms": "Ge2–O13", "group": "OH₂", "length_ang": 1.986, "bond_order": 0.42, "charge": -0.67, "hydrogen_bonds_accepted": 0, "angle_from_the_leaving_atom": 89}]}, {"point": "saddle 3", "what": "Between the two ends of its descents, H21 moves from O13 to O12.", "unstable_mode_per_cm": "423i", "that_mode_mostly_changes": ["O13–H21", "O12–H21"], "free_energy_at_25_C_kJ_per_mol": {"ωB97M-V": -33.6, "PBE0-D3(BJ)": -26.9, "r²SCAN-D4": -46.8, "LC-ωPBE-D3(BJ)": -31.0, "ωB97M-V in C-PCM": -31.2}, "energy_without_thermal_terms_by_ωB97M-V_kJ_per_mol": -105.1, "centre": "Ge2", "centre's_charge": 1.83, "centre's_neighbours": [{"atoms": "Ge2–O5", "group": "OH(Si), which leaves", "length_ang": 1.995, "bond_order": 0.4, "charge": -0.81, "hydrogen_bonds_accepted": 0}, {"atoms": "Ge2–F1", "group": "F", "length_ang": 1.803, "bond_order": 0.54, "charge": -0.61, "hydrogen_bonds_accepted": 0, "angle_from_the_leaving_atom": 88}, {"atoms": "Ge2–F3", "group": "F", "length_ang": 1.81, "bond_order": 0.53, "charge": -0.61, "hydrogen_bonds_accepted": 0, "angle_from_the_leaving_atom": 86}, {"atoms": "Ge2–F4", "group": "F", "length_ang": 1.81, "bond_order": 0.54, "charge": -0.62, "hydrogen_bonds_accepted": 0, "angle_from_the_leaving_atom": 88}, {"atoms": "Ge2–O7", "group": "O(P)", "length_ang": 1.903, "bond_order": 0.5, "charge": -0.96, "hydrogen_bonds_accepted": 0, "angle_from_the_leaving_atom": 87}, {"atoms": "Ge2–O13", "group": "OH", "length_ang": 1.88, "bond_order": 0.55, "charge": -0.75, "hydrogen_bonds_accepted": 1, "angle_from_the_leaving_atom": 180}], "other_changing_bonds": [{"atoms": "O12–H21", "length_ang": 1.177, "bond_order": 0.45}, {"atoms": "O13–H21", "length_ang": 1.239, "bond_order": 0.39}]}, {"point": "intermediate 4", "what": "an adduct", "molecules": "GeSiH₈PO₆F₃ + 2 H₂O", "free_energy_at_25_C_kJ_per_mol": {"ωB97M-V": -36.3, "PBE0-D3(BJ)": -29.4, "r²SCAN-D4": -47.7, "LC-ωPBE-D3(BJ)": -31.9, "ωB97M-V in C-PCM": -41.7}, "energy_without_thermal_terms_by_ωB97M-V_kJ_per_mol": -110.7, "centre": "Ge2", "centre's_charge": 1.82, "centre's_neighbours": [{"atoms": "Ge2–O5", "group": "OH(Si), which leaves", "length_ang": 1.998, "bond_order": 0.39, "charge": -0.81, "hydrogen_bonds_accepted": 0}, {"atoms": "Ge2–F1", "group": "F", "length_ang": 1.813, "bond_order": 0.53, "charge": -0.6, "hydrogen_bonds_accepted": 0, "angle_from_the_leaving_atom": 86}, {"atoms": "Ge2–F3", "group": "F", "length_ang": 1.802, "bond_order": 0.55, "charge": -0.61, "hydrogen_bonds_accepted": 0, "angle_from_the_leaving_atom": 89}, {"atoms": "Ge2–F4", "group": "F", "length_ang": 1.826, "bond_order": 0.52, "charge": -0.59, "hydrogen_bonds_accepted": 1, "angle_from_the_leaving_atom": 179}, {"atoms": "Ge2–O10", "group": "O(P)", "length_ang": 1.912, "bond_order": 0.49, "charge": -0.95, "hydrogen_bonds_accepted": 0, "angle_from_the_leaving_atom": 87}, {"atoms": "Ge2–O14", "group": "OH", "length_ang": 1.867, "bond_order": 0.59, "charge": -0.82, "hydrogen_bonds_accepted": 1, "angle_from_the_leaving_atom": 87}]}, {"point": "saddle 4", "what": "Between the two ends of its descents, Ge2–O5 breaks.", "unstable_mode_per_cm": "49i", "that_mode_mostly_changes": ["Ge2–O5"], "free_energy_at_25_C_kJ_per_mol": {"ωB97M-V": 1.5, "PBE0-D3(BJ)": 3.4, "r²SCAN-D4": -9.6, "LC-ωPBE-D3(BJ)": 4.8, "ωB97M-V in C-PCM": 1.1}, "energy_without_thermal_terms_by_ωB97M-V_kJ_per_mol": -78.3, "centre": "Ge2", "centre's_charge": 1.87, "centre's_neighbours": [{"atoms": "Ge2–O5", "group": "OH(Si), which leaves", "length_ang": 2.894, "bond_order": 0.06, "charge": -0.86, "hydrogen_bonds_accepted": 1}, {"atoms": "Ge2–F1", "group": "F", "length_ang": 1.781, "bond_order": 0.59, "charge": -0.57, "hydrogen_bonds_accepted": 0, "angle_from_the_leaving_atom": 69}, {"atoms": "Ge2–F3", "group": "F", "length_ang": 1.766, "bond_order": 0.6, "charge": -0.59, "hydrogen_bonds_accepted": 0, "angle_from_the_leaving_atom": 172}, {"atoms": "Ge2–F4", "group": "F", "length_ang": 1.811, "bond_order": 0.55, "charge": -0.61, "hydrogen_bonds_accepted": 0, "angle_from_the_leaving_atom": 87}, {"atoms": "Ge2–O7", "group": "O(P)", "length_ang": 1.876, "bond_order": 0.54, "charge": -0.95, "hydrogen_bonds_accepted": 0, "angle_from_the_leaving_atom": 85}, {"atoms": "Ge2–O13", "group": "OH", "length_ang": 1.81, "bond_order": 0.69, "charge": -0.81, "hydrogen_bonds_accepted": 1, "angle_from_the_leaving_atom": 80}]}, {"point": "the products' complex", "molecules": "GeH₃PO₅F₃⁻ + SiH₄O + H₃O⁺ + H₂O", "free_energy_at_25_C_kJ_per_mol": {"ωB97M-V": -17.2, "PBE0-D3(BJ)": -19.3, "r²SCAN-D4": -29.8, "LC-ωPBE-D3(BJ)": -16.4, "ωB97M-V in C-PCM": -12.7}, "energy_without_thermal_terms_by_ωB97M-V_kJ_per_mol": -88.3, "centre": "Ge2", "centre's_charge": 1.88, "centre's_neighbours": [{"atoms": "Ge2–O5", "group": "OH(Si), which leaves", "length_ang": 3.549, "bond_order": 0, "charge": -0.87, "hydrogen_bonds_accepted": 1}, {"atoms": "Ge2–F1", "group": "F", "length_ang": 1.836, "bond_order": 0.51, "charge": -0.61, "hydrogen_bonds_accepted": 1}, {"atoms": "Ge2–F3", "group": "F", "length_ang": 1.824, "bond_order": 0.51, "charge": -0.59, "hydrogen_bonds_accepted": 1}, {"atoms": "Ge2–F4", "group": "F", "length_ang": 1.764, "bond_order": 0.63, "charge": -0.57, "hydrogen_bonds_accepted": 0}, {"atoms": "Ge2–O10", "group": "O(P)", "length_ang": 1.818, "bond_order": 0.61, "charge": -0.94, "hydrogen_bonds_accepted": 0}, {"atoms": "Ge2–O14", "group": "OH", "length_ang": 1.787, "bond_order": 0.74, "charge": -0.83, "hydrogen_bonds_accepted": 1}]}], "barrier": {"at_25_C_kJ_per_mol": {"ωB97M-V": 53.6, "PBE0-D3(BJ)": 48.1, "r²SCAN-D4": 52.9, "LC-ωPBE-D3(BJ)": 51.9, "ωB97M-V in C-PCM": 57.9}, "range_over_the_methods_kJ_per_mol": 9.8, "that_range_as_percent_of_ωB97M-V's_barrier": 18, "by_ωB97M-V_it_runs": "from intermediate 2 to saddle 4", "its_parts_by_ωB97M-V_kJ_per_mol": {"energy_in_a_vacuum": 67.8, "the_continuum": -16.2, "zero_point_energy": 1.1, "thermal_enthalpy": -1.6, "minus_T_times_entropy": 2.5}, "the_same_rise_by_the_structures'_B3LYP-D4_kJ_per_mol": 46.2}, "rates": [{"celsius": 25, "barrier_by_ωB97M-V_kJ_per_mol": 53.6, "log10_of_the_rate_per_second_with_1_mol_per_L_of_etchant": {"ωB97M-V": 3.4, "PBE0-D3(BJ)": 4.4, "r²SCAN-D4": 3.5, "LC-ωPBE-D3(BJ)": 3.7, "ωB97M-V in C-PCM": 2.6}}, {"celsius": 80, "barrier_by_ωB97M-V_kJ_per_mol": 54.2, "log10_of_the_rate_per_second_with_1_mol_per_L_of_etchant": {"ωB97M-V": 4.8, "PBE0-D3(BJ)": 5.7, "r²SCAN-D4": 5.0, "LC-ωPBE-D3(BJ)": 5.1, "ωB97M-V in C-PCM": 4.2}}, {"celsius": 160, "barrier_by_ωB97M-V_kJ_per_mol": 60.5, "log10_of_the_rate_per_second_with_1_mol_per_L_of_etchant": {"ωB97M-V": 5.7, "PBE0-D3(BJ)": 5.8, "r²SCAN-D4": 6.0, "LC-ωPBE-D3(BJ)": 5.4, "ωB97M-V in C-PCM": 4.8}}], "another_path": {"mechanism": "associative: the centre takes a new group, and the bond breaks afterwards", "points": [{"point": "held point 2", "what": "No clearly lower saddle was found for this part, in which Ge2–O9 forms. So B3LYP-D4 held that bond at a series of lengths, and relaxed each structure from its neighbour, starting from an arrangement that the learned potential had searched for. This is that scan's highest point.", "scan's_lengths_ang": [2.07, 2.22, 2.38, 2.54, 2.71, 2.87, 3.02, 3.19, 3.35, 3.51], "scan's_B3LYP-D4_energies_above_a_minimum_with_the_bond_whole_kJ_per_mol": [-9.5, -7.8, -5.1, -3.3, -1.0, 1.5, 4.1, 6.4, 8.3, 9.0], "free_energy_at_25_C_kJ_per_mol": {"ωB97M-V": 33.7, "PBE0-D3(BJ)": 32.6, "r²SCAN-D4": 30.5, "LC-ωPBE-D3(BJ)": 35.7, "ωB97M-V in C-PCM": 40.9}, "energy_without_thermal_terms_by_ωB97M-V_kJ_per_mol": -30.2, "centre": "Ge2", "centre's_charge": 2.0, "centre's_neighbours": [{"atoms": "Ge2–O5", "group": "O(Si), which leaves", "length_ang": 1.707, "bond_order": 0.85, "charge": -0.95, "hydrogen_bonds_accepted": 0}, {"atoms": "Ge2–F1", "group": "F", "length_ang": 1.735, "bond_order": 0.66, "charge": -0.53, "hydrogen_bonds_accepted": 1, "angle_from_the_leaving_atom": 112}, {"atoms": "Ge2–F3", "group": "F", "length_ang": 1.727, "bond_order": 0.68, "charge": -0.53, "hydrogen_bonds_accepted": 0, "angle_from_the_leaving_atom": 115}, {"atoms": "Ge2–F4", "group": "F", "length_ang": 1.729, "bond_order": 0.68, "charge": -0.54, "hydrogen_bonds_accepted": 0, "angle_from_the_leaving_atom": 111}, {"atoms": "Ge2–O9", "group": "OH(P)", "length_ang": 3.508, "bond_order": 0, "charge": -0.86, "hydrogen_bonds_accepted": 0, "angle_from_the_leaving_atom": 64}], "other_imaginary_modes_counted_as_real_per_cm": ["14i"]}, {"point": "intermediate 5", "what": "an adduct", "molecules": "GeSiH₅PO₅F₃⁻ + H₃O⁺ + 2 H₂O", "free_energy_at_25_C_kJ_per_mol": {"ωB97M-V": 27.7, "PBE0-D3(BJ)": 24.6, "r²SCAN-D4": 10.2, "LC-ωPBE-D3(BJ)": 26.2, "ωB97M-V in C-PCM": 38.8}, "energy_without_thermal_terms_by_ωB97M-V_kJ_per_mol": -34.0, "centre": "Ge2", "centre's_charge": 1.9, "centre's_neighbours": [{"atoms": "Ge2–O5", "group": "O(Si), which leaves", "length_ang": 1.77, "bond_order": 0.73, "charge": -0.97, "hydrogen_bonds_accepted": 1}, {"atoms": "Ge2–F1", "group": "F", "length_ang": 1.758, "bond_order": 0.63, "charge": -0.57, "hydrogen_bonds_accepted": 0, "angle_from_the_leaving_atom": 122}, {"atoms": "Ge2–F3", "group": "F", "length_ang": 1.76, "bond_order": 0.63, "charge": -0.57, "hydrogen_bonds_accepted": 0, "angle_from_the_leaving_atom": 122}, {"atoms": "Ge2–F4", "group": "F", "length_ang": 1.802, "bond_order": 0.56, "charge": -0.59, "hydrogen_bonds_accepted": 0, "angle_from_the_leaving_atom": 94}, {"atoms": "Ge2–O9", "group": "OH(P)", "length_ang": 1.965, "bond_order": 0.44, "charge": -0.82, "hydrogen_bonds_accepted": 0, "angle_from_the_leaving_atom": 89}]}, {"point": "saddle 5", "what": "Between the two ends of its descents, H19 moves from O9 to O13 and H25 moves from O14 to O11.", "unstable_mode_per_cm": "216i", "that_mode_mostly_changes": ["O13–H19", "O9–H19"], "free_energy_at_25_C_kJ_per_mol": {"ωB97M-V": 27.7, "PBE0-D3(BJ)": 24.2, "r²SCAN-D4": 9.4, "LC-ωPBE-D3(BJ)": 25.9, "ωB97M-V in C-PCM": 40.3}, "energy_without_thermal_terms_by_ωB97M-V_kJ_per_mol": -33.7, "note": "By ωB97M-V, with the thermal terms, it lies under a neighbouring minimum, and so is no barrier from that side.", "centre": "Ge2", "centre's_charge": 1.9, "centre's_neighbours": [{"atoms": "Ge2–O5", "group": "O(Si), which leaves", "length_ang": 1.772, "bond_order": 0.73, "charge": -0.97, "hydrogen_bonds_accepted": 1}, {"atoms": "Ge2–F1", "group": "F", "length_ang": 1.759, "bond_order": 0.62, "charge": -0.57, "hydrogen_bonds_accepted": 0, "angle_from_the_leaving_atom": 122}, {"atoms": "Ge2–F3", "group": "F", "length_ang": 1.761, "bond_order": 0.62, "charge": -0.57, "hydrogen_bonds_accepted": 0, "angle_from_the_leaving_atom": 122}, {"atoms": "Ge2–F4", "group": "F", "length_ang": 1.803, "bond_order": 0.56, "charge": -0.6, "hydrogen_bonds_accepted": 0, "angle_from_the_leaving_atom": 94}, {"atoms": "Ge2–O9", "group": "OH(P)", "length_ang": 1.956, "bond_order": 0.45, "charge": -0.83, "hydrogen_bonds_accepted": 0, "angle_from_the_leaving_atom": 89}], "other_changing_bonds": [{"atoms": "O9–H19", "length_ang": 1.142, "bond_order": 0.48}, {"atoms": "O11–H25", "length_ang": 1.45, "bond_order": 0.23}, {"atoms": "O13–H19", "length_ang": 1.285, "bond_order": 0.34}, {"atoms": "O14–H25", "length_ang": 1.056, "bond_order": 0.59}], "other_imaginary_modes_counted_as_real_per_cm": ["83i"]}, "intermediate 1", "saddle 1", "intermediate 2", "saddle 2", "intermediate 3", "saddle 3", "intermediate 4", "saddle 4", "the products' complex"], "barrier_at_25_C_kJ_per_mol": {"ωB97M-V": 53.6, "PBE0-D3(BJ)": 48.1, "r²SCAN-D4": 52.9, "LC-ωPBE-D3(BJ)": 51.9, "ωB97M-V in C-PCM": 57.9}}, "net_reaction": {"about": "That bond's reaction with the neutral reagent, between separate molecules in the continuum with no explicit water, each at 1 mol/L but for water, which is pure. Against eight measured equilibria, ωB97M-V's net reactions are 28 kJ/mol (109%) too favourable for the four in which HF replaces a borate's OH, and 6 (47%) off on average for the rest.", "smiles": "O=P(O)(O)O + [F][Ge]([F])([F])[O][SiH3] >> O=P(O)(O)[O][Ge]([F])([F])[F] + O[SiH3]", "free_energy_at_25_C_kJ_per_mol": {"ωB97M-V": 19.2, "PBE0-D3(BJ)": 19.1, "r²SCAN-D4": 18.2, "LC-ωPBE-D3(BJ)": 20.0, "CCSD(T)": 20.9, "ωB97M-V in C-PCM": 22.7}, "energy_without_thermal_terms_by_ωB97M-V_kJ_per_mol": 16.3}, "other_saddles_or_held_points": {"about": "These are the structures' own B3LYP-D4 energies, with no thermal terms, above the separate reactants. None is on the paths above.", "list": [{"between": ["the products' complex", "intermediate 3"], "is_a_saddle": true, "energy_kJ_per_mol": -68.7, "changing_bonds_ang": ["Ge–O 3.05", "O–H 1.49", "O–H 1.04"]}]}, "starts_in_the_search": 8288, "series": ["Ge–OSiH₃, with OH or F on the centre, in which what changes is the number of F groups on the centre", "GeF₃–OSiH₃ with each etchant"], "structures_ang": {"the separate cluster": ["F -0.963 -2.183 -0.340", "Ge 0.368 -1.217 -0.880", "F 1.798 -2.154 -0.629", "F 0.198 -1.059 -2.593", "O 0.482 0.303 -0.101", "Si -0.317 1.358 0.927", "H 0.703 2.332 1.366", "H -1.404 2.023 0.177", "H -0.863 0.598 2.072"], "held point 1": ["F -0.024 2.765 0.843", "Ge -0.773 1.697 1.975", "F -0.800 2.536 3.485", "F 0.327 0.379 2.236", "O -2.332 1.155 1.538", "Si -3.463 1.130 0.301", "O -0.459 0.893 -3.323", "P 0.170 0.212 -2.174", "O 0.774 -1.187 -2.587", "O -0.850 -0.046 -1.009", "O 1.349 1.089 -1.598", "O 2.633 0.106 0.505", "O 2.034 -2.337 -0.572", "O -0.464 -2.060 0.550", "H -3.029 2.009 -0.803", "H -4.716 1.640 0.901", "H -3.639 -0.268 -0.137", "H -0.690 -0.839 -0.383", "H 1.285 -1.678 -1.871", "H 1.835 0.733 -0.795", "H 3.492 0.506 0.716", "H 2.078 0.231 1.294", "H 2.706 -3.028 -0.678", "H 2.470 -1.569 -0.134", "H 0.434 -2.351 0.269", "H -0.346 -1.718 1.451"], "intermediate 1": ["F 0.119 1.834 -2.188", "Ge 0.585 1.794 -0.406", "F 1.659 3.164 -0.673", "F 1.188 1.716 1.332", "O -1.074 2.036 0.136", "Si -2.504 2.239 -0.684", "O -0.754 -1.236 -1.256", "P 0.793 -1.089 -1.479", "O 0.916 -0.697 -3.003", "O 1.272 0.129 -0.618", "O 1.599 -2.295 -1.180", "O 2.380 -2.330 1.431", "O -1.501 -1.285 1.286", "O 0.795 -0.647 2.399", "H -3.544 2.397 0.359", "H -2.813 1.058 -1.521", "H -2.460 3.454 -1.532", "H 1.004 0.261 2.043", "H 0.588 0.210 -3.181", "H 3.308 -2.052 1.495", "H 1.493 -1.331 1.996", "H -0.110 -0.894 2.022", "H -1.062 -1.289 -0.301", "H -2.202 -0.635 1.469", "H -1.853 -2.139 1.589", "H 2.177 -2.372 0.461"], "saddle 1": ["F -2.119 0.489 1.122", "Ge -0.514 -0.224 1.395", "F -0.573 0.105 3.177", "F -0.745 -1.942 1.759", "O 0.788 0.999 1.207", "Si 1.557 1.917 2.371", "O 1.809 -1.659 -1.185", "P 0.696 -0.600 -1.505", "O 0.174 -0.825 -2.884", "O 1.339 0.842 -1.397", "O -0.397 -0.694 -0.416", "O 2.166 -1.694 1.403", "O -2.259 -0.434 -3.339", "O -3.238 0.852 -1.411", "H 2.556 2.714 1.622", "H 0.603 2.823 3.050", "H 2.243 1.057 3.360", "H 2.035 -1.726 -0.200", "H -2.713 -1.295 -3.389", "H 1.306 1.150 -0.453", "H 2.167 -2.575 1.811", "H 2.987 -1.274 1.704", "H -2.654 0.094 -2.521", "H -1.242 -0.612 -3.162", "H -3.179 1.809 -1.568", "H -2.791 0.700 -0.553"], "intermediate 2": ["F 2.593 1.496 -0.878", "Ge 0.886 1.153 -0.382", "F 0.200 1.577 -2.017", "F 0.702 2.849 0.202", "O 1.084 -0.639 -0.797", "Si 2.452 -1.446 -1.278", "O -2.334 -0.650 1.748", "P -1.872 -0.321 0.301", "O -3.173 0.047 -0.444", "O -1.218 -1.578 -0.346", "O -0.873 0.828 0.293", "O -2.507 1.269 -2.573", "O 1.578 0.712 1.461", "O -0.079 -0.657 3.101", "H 3.534 -1.317 -0.275", "H 2.931 -0.962 -2.593", "H 2.056 -2.870 -1.393", "H -1.547 -0.725 2.379", "H -2.984 0.522 -1.351", "H -0.245 -1.375 -0.600", "H -1.541 1.408 -2.454", "H -2.593 0.729 -3.376", "H 1.849 1.501 1.963", "H 0.953 0.200 2.055", "H -0.124 -0.210 3.963", "H 0.274 -1.543 3.291"], "saddle 2": ["F 2.552 1.299 -0.871", "Ge 0.830 1.291 -0.319", "F 0.195 1.537 -2.005", "F 0.855 3.055 -0.001", "O 0.829 -0.610 -0.577", "Si 2.075 -1.592 -1.134", "O -2.608 0.154 1.997", "P -1.955 0.076 0.570", "O -3.175 0.335 -0.343", "O -1.279 -1.274 0.348", "O -0.917 1.198 0.396", "O -2.448 1.149 -2.632", "O 1.476 1.006 1.529", "O 0.581 -1.088 2.732", "H 3.231 -1.516 -0.217", "H 2.458 -1.190 -2.503", "H 1.506 -2.958 -1.133", "H -2.022 -0.100 2.733", "H -2.930 0.646 -1.307", "H -0.178 -1.066 -0.157", "H -1.485 1.299 -2.503", "H -2.515 0.466 -3.319", "H 1.146 0.156 2.000", "H 2.447 1.017 1.597", "H 1.278 -1.696 3.026", "H 0.049 -1.593 2.092"], "intermediate 3": ["F 2.492 1.453 -0.831", "Ge 0.786 1.263 -0.282", "F 0.110 1.641 -1.925", "F 0.674 2.971 0.243", "O 0.984 -0.608 -0.806", "Si 2.298 -1.374 -1.552", "O -2.290 -0.582 1.917", "P -1.864 -0.308 0.433", "O -3.206 0.129 -0.227", "O -1.218 -1.502 -0.224", "O -0.896 0.903 0.428", "O -2.616 1.360 -2.414", "O 1.511 0.802 1.508", "O 0.115 -0.817 3.077", "H 3.461 -1.329 -0.644", "H 2.588 -0.711 -2.838", "H 1.842 -2.765 -1.761", "H -1.486 -0.741 2.492", "H -3.058 0.594 -1.130", "H 0.071 -1.135 -0.612", "H -1.646 1.482 -2.326", "H -2.736 0.826 -3.215", "H 0.995 0.154 2.085", "H 2.450 0.549 1.533", "H 0.191 -0.524 4.001", "H 0.449 -1.730 3.070"], "saddle 3": ["F -0.067 0.987 -1.480", "Ge 1.115 -0.196 -0.809", "F 2.288 -1.293 0.027", "F 2.479 0.663 -1.631", "O 1.370 1.031 0.743", "Si 2.240 0.700 2.168", "O -0.258 -1.031 0.209", "P -1.770 -0.848 0.415", "O -2.037 0.422 1.309", "O -2.250 -2.040 1.345", "O -2.599 -0.882 -0.825", "O -1.419 -1.749 -2.938", "O 0.867 -1.358 -2.266", "O -0.631 2.665 0.901", "H 1.714 -0.524 2.803", "H 2.000 1.881 3.025", "H 3.665 0.571 1.816", "H -0.655 3.294 1.641", "H -1.552 1.266 1.093", "H -1.779 -2.121 2.193", "H -0.295 -1.573 -2.638", "H -1.635 -1.183 -3.699", "H 1.333 -2.203 -2.153", "H -1.957 -1.403 -2.143", "H 0.646 1.741 0.795", "H -0.812 3.182 0.098"], "intermediate 4": ["F -1.354 2.670 -0.476", "Ge -1.053 0.902 -0.209", "F -2.091 0.948 1.263", "F -2.458 0.357 -1.240", "O 0.494 1.471 0.920", "Si 0.996 3.076 1.195", "O 1.120 -1.432 -1.434", "P 0.255 -2.004 -0.280", "O 1.175 -2.595 0.827", "O -0.627 -0.895 0.288", "O -0.590 -3.208 -0.753", "O 1.993 -0.393 2.052", "O -2.657 -2.323 -1.942", "O 0.135 0.835 -1.648", "H 2.186 2.937 2.061", "H 1.345 3.698 -0.095", "H -0.082 3.805 1.887", "H 0.801 -0.452 -1.663", "H 1.038 0.737 1.354", "H -2.641 -1.361 -1.740", "H 2.933 -0.174 1.930", "H -1.436 -2.918 -1.285", "H -2.610 -2.385 -2.910", "H 1.607 -1.864 1.369", "H -0.335 0.976 -2.486", "H 1.855 -0.407 3.015"], "saddle 4": ["F 1.758 1.278 1.551", "Ge 2.135 0.068 0.299", "F 3.709 -0.556 0.798", "F 2.801 1.415 -0.713", "O -0.476 1.239 -0.134", "Si -0.504 2.909 0.004", "O 1.212 -1.217 1.307", "P -0.205 -1.587 1.788", "O -1.044 -0.266 1.940", "O -0.098 -2.168 3.251", "O -0.870 -2.624 0.941", "O -0.521 -2.114 -1.533", "O 1.647 -0.804 -1.210", "O -1.963 0.014 -2.046", "H -1.700 3.418 -0.711", "H 0.716 3.499 -0.587", "H -0.588 3.231 1.444", "H -2.910 0.014 -1.828", "H -0.922 0.365 1.165", "H 0.326 -1.586 3.908", "H 0.380 -1.626 -1.451", "H -1.172 -1.384 -1.778", "H 1.911 -0.298 -1.996", "H -0.735 -2.391 -0.563", "H -0.982 0.833 -0.885", "H -1.905 0.339 -2.960"], "the products' complex": ["F 2.975 0.797 -1.225", "Ge 1.365 0.124 -1.796", "F -0.272 -0.443 -2.369", "F 1.631 0.883 -3.366", "O 0.683 -1.923 1.022", "Si -0.710 -2.762 1.386", "O 2.104 2.639 0.713", "P 0.902 1.630 0.873", "O -0.240 2.338 1.514", "O 0.489 1.096 -0.533", "O 1.479 0.436 1.698", "O -2.569 2.013 0.583", "O -2.588 0.110 -1.036", "O 1.831 -1.563 -1.435", "H -0.441 -4.220 1.408", "H -1.769 -2.476 0.388", "H -1.118 -2.289 2.726", "H 2.827 2.276 0.161", "H 1.119 -0.492 1.492", "H -1.727 -0.063 -1.480", "H -2.548 1.208 -0.108", "H -1.617 2.166 0.963", "H -2.813 -0.715 -0.577", "H -2.836 2.818 0.104", "H 1.067 -1.969 0.111", "H 2.777 -1.619 -1.217"], "held point 2": ["F 0.125 -0.430 2.320", "Ge -1.395 0.407 2.351", "F -1.063 2.075 2.047", "F -1.912 0.303 3.997", "O -2.537 -0.308 1.303", "Si -3.502 -0.050 -0.042", "O 1.156 2.158 -0.329", "P 0.434 1.530 -1.576", "O -0.562 0.424 -1.057", "O -0.283 2.564 -2.349", "O 1.528 0.802 -2.450", "O 2.724 -1.137 -1.121", "O 2.649 0.566 1.058", "O 0.275 -1.955 -0.256", "H -3.106 -1.019 -1.081", "H -3.369 1.346 -0.503", "H -4.889 -0.314 0.403", "H 1.734 1.534 0.235", "H -0.203 -0.463 -0.755", "H 3.370 -1.739 -1.521", "H -0.273 -2.683 -0.591", "H 1.942 -1.678 -0.864", "H 2.059 0.123 1.690", "H 2.849 -0.116 0.377", "H 2.041 0.061 -2.000", "H 0.210 -2.001 0.712"], "intermediate 5": ["F 1.052 -0.075 2.966", "Ge 0.043 0.902 1.907", "F -1.597 0.311 1.663", "F -0.491 1.939 3.280", "O 0.706 2.254 0.977", "Si 0.609 3.902 1.245", "O 1.933 1.020 -1.211", "P 0.707 0.014 -1.137", "O 0.614 -0.316 0.475", "O -0.579 0.646 -1.550", "O 1.136 -1.266 -1.795", "O -2.507 -1.248 -1.779", "O 0.465 -2.673 1.084", "O -0.693 -2.943 -2.111", "H 1.256 4.516 0.064", "H 1.339 4.274 2.477", "H -0.805 4.329 1.336", "H 1.803 1.765 -0.586", "H 0.570 -1.396 0.738", "H -1.907 -0.463 -1.660", "H -1.532 -2.313 -1.986", "H -2.973 -1.354 -0.934", "H 0.086 -3.175 0.341", "H 1.345 -3.058 1.238", "H 0.129 -2.287 -2.024", "H -0.709 -3.305 -3.015"], "saddle 5": ["F 1.032 -0.082 2.957", "Ge 0.037 0.895 1.884", "F -1.605 0.312 1.624", "F -0.512 1.929 3.256", "O 0.712 2.254 0.972", "Si 0.606 3.900 1.247", "O 1.945 1.028 -1.214", "P 0.718 0.020 -1.142", "O 0.619 -0.316 0.462", "O -0.566 0.653 -1.563", "O 1.149 -1.257 -1.808", "O -2.489 -1.254 -1.726", "O 0.446 -2.661 1.059", "O -0.676 -2.943 -2.083", "H 1.266 4.523 0.077", "H 1.320 4.269 2.489", "H -0.810 4.323 1.322", "H 1.814 1.770 -0.587", "H 0.560 -1.425 0.727", "H -1.892 -0.463 -1.633", "H -1.516 -2.315 -1.948", "H -2.931 -1.353 -0.868", "H 0.007 -3.147 0.338", "H 1.327 -3.064 1.152", "H 0.146 -2.283 -2.016", "H -0.707 -3.315 -2.982"]}, "run_times": ["search by a learned potential (OrbMol-v2) plus a model of solvation (26 atoms): 645 s on 32 vCPUs (AMD EPYC).", "convergence of saddles, with the descents to their ends, by B3LYP-D4 in C-PCM water, in PySCF, 10 runs (26 atoms): 424 to 1,953 s each on 16 vCPUs (AMD EPYC, Intel Xeon).", "relaxation of the lowest candidates by B3LYP-D4 in C-PCM water, in PySCF, 11 runs (26 atoms): 63 to 781 s each on 16 vCPUs (AMD EPYC, Intel Xeon).", "vibrations by B3LYP-D4 in C-PCM water, in PySCF, 13 runs (26 atoms): 720 to 1,229 s each on 32 vCPUs (AMD EPYC, Intel Xeon).", "def2-TZVPD single points in PySCF, in four functionals in SMD water, and in ωB97M-V also in C-PCM and a vacuum, 17 runs (26 atoms): 606 to 1,060 s each on 8 vCPUs (AMD EPYC, Intel Xeon).", "search by a learned potential (OrbMol-v2) plus a model of solvation, 5 runs (11 to 26 atoms): 84 to 1,143 s each on 16 vCPUs (AMD EPYC, Intel Xeon).", "relaxed scan of a bond by B3LYP-D4 in C-PCM water, in PySCF (26 atoms): 1,056 s on 16 vCPUs (Intel Xeon).", "search by a learned potential (OrbMol-v2) plus a model of solvation, 3 runs (6 to 9 atoms): 18 to 161 s each on 4 vCPUs (AMD EPYC).", "relaxation of the lowest candidates by B3LYP-D4 in C-PCM water, in PySCF, 6 runs (6 to 17 atoms): 17 to 596 s each on 4 vCPUs (AMD EPYC, Intel Xeon).", "vibrations by B3LYP-D4 in C-PCM water, in PySCF, 3 runs (6 to 9 atoms): 21 to 179 s each on 4 vCPUs (AMD EPYC).", "vibrations by B3LYP-D4 in C-PCM water, in PySCF, 3 runs (11 to 17 atoms): 121 to 213 s each on 16 vCPUs (AMD EPYC, Intel Xeon).", "def2-TZVPD single points in PySCF, in four functionals in SMD water, and in ωB97M-V also in C-PCM and a vacuum, 6 runs (6 to 17 atoms): 39 to 293 s each on 4 vCPUs (AMD EPYC, Intel Xeon)."]}